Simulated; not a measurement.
{"formula": "Ti2CS", "space_group": "P6_3/mmc", "property": "relaxed structure and ground state", "method": {"name": "r²SCAN", "program": "dft", "in_general": "The crystal is relaxed with density functional theory in a plane-wave PAW code, using r²SCAN, a meta-GGA functional, with spin. DFT starts from a learned potential's guess (PET-MAD or PET-OMat) where that lies near the starting structure, and from the starting structure too where the guess goes far. A few collinear magnetic orders are tried wherever a moment survives, and the relaxation keeps the starting symmetry unless such an order lowers it. All this is at 0 K, for perfectly ordered crystals, without zero-point energy, spin–orbit coupling, a Hubbard U or long-range dispersion forces."}, "values": {"volume_Å3_per_atom": 12.46, "density_g_per_cm3": 4.66, "formation_energy_eV_per_atom": -1.427, "cohesive_energy_eV_per_atom": 6.41, "band_gap_eV": 0.0, "magnetic_order": "none"}, "structure": {"cell": {"a": 3.203, "c": 11.222}, "sites": [["Ti", "4f", "1/3", "2/3", 0.599], ["C", "2a", 0, 0, 0], ["S", "2c", "1/3", "2/3", 0.25]], "relaxed_in": "r²SCAN", "starting_structure": "a measured one from the Crystallography Open Database", "before_relaxation": {"space_group": "P6_3/mmc", "cell": {"a": 3.21, "c": 11.2}, "sites": [["Ti", "4f", "1/3", "2/3", 0.599], ["C", "2a", 0, 0, 0], ["S", "2c", "1/3", "2/3", 0.25]]}}, "measured": ["Measured at an unlisted temperature: a = 3.210 Å and c = 11.200 Å (Wyckoff, Crystal Structures, volume 1, 1963; COD 9008971). The relaxed volume is 0.2% smaller. In the measured cell, the relaxed fractional coordinates put every atom within 0.01 Å of its measured place."], "notes_on_the_results": {"notes": ["Relaxed Ti₂CS: space group P6_3/mmc, 8 atoms in the primitive cell, 12.46 Å³ per atom, 4.66 g/cm³", "Neighbours: Ti has 3 C at 2.16 Å, 3 S at 2.51 Å and 10 Ti (3 at 2.89, 6 at 3.20 and 1 at 3.39 Å) [TiC₃S₃ octahedron, angles 79 to 96°]. C has 6 Ti at 2.16 Å. S has 6 Ti at 2.51 Å.", "Formation energy: −1.427 eV per atom, from ω-Ti (space group P6/mmm, lower in r²SCAN than its usual form), graphite (space group P6_3/mmc) and orthorhombic S₈ (space group Fddd).", "Magnetism: no moments. No lower state came from starting with parallel spins.", "Band gap (r²SCAN): none, so it is a metal. Its electrons could fill whole bands, but these overlap the next by at least 0.89 eV. The density of states at the Fermi level, averaged over about 0.1 eV, is 0.24 per eV per atom."]}, "run_times": {"this_calculation": ["r²SCAN single point, 5 runs (8 atoms): from 5 s (484 k-points, light settings) to 21 s (484 k-points, spin-polarised, light settings) on 4 vCPUs (Intel Xeon), summing to 58 s.", "r²SCAN relaxation (8 atoms, 576 k-points, 5 steps): 39 s on 4 vCPUs (Intel Xeon).", "r²SCAN single point with band energies (8 atoms, 576 k-points, bands at 184 k-points): 19 s on 4 vCPUs (Intel Xeon).", "Together these used 7.7 vCPU-minutes."]}}